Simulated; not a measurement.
{"formula": "Na2PaU2S6", "space_group": "C2/m", "property": "magnetic ground state among collinear orders", "method": {"name": "r²SCAN+rVV10", "program": "dft", "known_error": "On compounds of Ce, Yb and the actinides in our tests, it told rightly whether a magnet has a net moment or is an antiferromagnet in 29 of 41, and gave moments to 30 of 43 that have no magnetic order. Its competing phases and elements may have used any of our builds. Put on one zero, their energies agreed within 0.13 meV per atom in nine of ten, but about one magnetic run in fifty ended in another state."}, "notes": ["The moments are spins alone, and a site's is that within a sphere whose radius is about 0.4 of its atom's shortest bond.", "The values with spin–orbit coupling rest on a further run, with no atom moved and the spins started along c. All the others leave it out. A small change in an actinide's spin doesn't show that the coupling matters little.", "Few compounds of Pa have been made, so a missing competing phase is likelier than usual.", "A partly filled 5f shell has several states in r²SCAN, and a calculation can end in one that is up to 0.1 eV per atom above the lowest, with another gap and another ranking of the magnetic orders.", "The moments on protactinium and uranium are the spins alone, without the orbital moment, which opposes the spin and is usually as large or larger. The real moments on protactinium and uranium, and their order, may be quite different, or they may vanish.", "r²SCAN puts the filled 5f levels of protactinium and uranium too high and the empty ones too low, so the real gap may be much wider than r²SCAN's."], "caution": "Some of these results are doubtful; see the notes after them.", "structure": {"cell": {"a": 6.999, "b": 12.055, "c": 6.994, "beta": 109.28}, "sites": [["Na", "4g", 0, 0.1684, 0], ["Pa", "2c", 0, 0, 0.5], ["U", "4h", 0, 0.3358, 0.5], ["S", "4i", 0.245, 0, 0.2667], ["S", "8j", 0.2379, 0.166, 0.7303]], "relaxed_in": "r²SCAN+rVV10", "starting_structure": "a calculated one from the Alexandria database"}, "values": {"magnetic_order": "ferromagnetic", "kind_of_order_is_decided_in_this_method": false, "net_moment_μB_per_formula_unit": 7.0, "magnetisation_T": 0.29, "site_moments_μB": {"Pa": 1.0, "U": 2.46}, "with_spin_orbit": {"sizes_of_spin_moments_μB": {"Pa": 0.9, "U": 2.31}, "net_spin_moment_μB_per_formula_unit": 6.72}, "without_it_on_the_same_k_points": {"sizes_of_spin_moments_μB": {"Pa": 1.0, "U": 2.46}, "net_spin_moment_μB_per_formula_unit": 7.0}}, "ground_state": {"method": "r²SCAN+rVV10", "program": "dft", "energy_above_hull_meV_per_atom": 76}, "notes_on_the_results": {"notes": ["By their coarse meshes of k-points, the list's energies can be several meV off.", "The magnetic order is undecided, since the lowest states are too close to rank with confidence. One of them has opposed spins and no net moment, and the values are for another.", "This is the lowest state found from 17 collinear starts. The list's distances and energies, per Pa or U atom, are from rougher runs with fewer k-points, on the structure relaxed from parallel spins. With the full k-points, and relaxed only where that promised a gain, the best other state lies within 0.1 meV per Pa or U atom of it. The gap depends on the order: in r²SCAN+rVV10 and on the same k-points, another state, with opposed spins and no net moment, has a gap of 0.27 eV. The list leaves out further states, from +30 up."]}}